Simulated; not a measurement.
{"formula": "La3Rh4Zn7", "space_group": "C2/m", "property": "orbital make-up of the electronic states", "method": {"name": "r²SCAN, with Löwdin's projections of the states", "program": "our DFT code", "known_error": "In our tests on 61 crystals, our DFT code and VASP agreed within 0.05 eV on a centre and 1 point on a share nine times in ten, but another choice of orbitals often changes a share by 10 to 60% of itself, and typically moves a centre by 0.1 eV, or by 0.3 for an early metal's d and 0.7 for a metal's p."}, "notes": ["Our DFT code projects the states on free atoms' orbitals, made orthogonal by Löwdin's method, and our own script averages over energy, so counts and shares are approximate.", "A shell's centre is the mean energy of the middle 80% of its filled states, over all its element's atoms, and its marks are the means around their 10% and 90% points. Its count includes its share of the bonds, so a formally empty shell has one too.", "In our tests against measurement (in arXiv:1505.05245 and arXiv:2007.11150), r²SCAN put the d states of Zn and Cd 1.6 to 3.2 eV too high.", "Energies are from the Fermi level, and states are counted down to −12 eV, or −17 for La 5d and Zn 3d. A shell may have gaps between its marks, so its centre is a mean and needn't be a level. Weight in a distant band can pull a mark far out, and the centre too.", "Densities of states are of both spins, and are converged to about 5%, except beside narrow peaks and in dips. Those at the Fermi level are averaged over about 0.1 eV, so beside a steep edge they take in its tail.", "The d shell of La is wide enough to take in part of the neighbours' states, so its weight in the filled states and at the Fermi level can be too high.", "The f shell of La is empty in the free atom, so its count is mixed in from other states, and its weight in the filled states and at the Fermi level depends much on the projection."], "caution": "Some of these results are doubtful; see the notes after them.", "values": {"filled_shells": {"La 5d": {"electrons_per_atom": 2.5, "centre_eV": -2.59, "lower_mark_eV": -5.9, "upper_mark_eV": -0.4}, "La 4f": {"electrons_per_atom": 0.2, "centre_eV": -1.81, "lower_mark_eV": -4.3, "upper_mark_eV": -0.3}, "Rh 4d": {"electrons_per_atom": 8.6, "centre_eV": -2.32, "lower_mark_eV": -3.9, "upper_mark_eV": -1.3}, "Zn 3d": {"electrons_per_atom": 10.0, "centre_eV": -7.38, "lower_mark_eV": -7.8, "upper_mark_eV": -7.0}}, "states_at_the_fermi_level_per_eV_per_atom": 0.45, "mean_states_per_eV_per_atom_in_ranges_from_the_fermi_level": {"−1.5 to 0 eV": 0.49, "−0.3 to 0 eV": 0.42, "0 to 0.3 eV": 0.47, "0 to 1.5 eV": 0.53}, "shares_at_the_fermi_level_percent": {"La 5d": 31, "Rh 4d": 25, "La 4f": 4, "Zn 3d": 1, "the rest": 40}, "states_at_the_fermi_level_per_eV_per_atom_of_its_element": {"La 5d": 0.65, "La 4f": 0.077, "Rh 4d": 0.4, "Zn 3d": 0.009}}, "structure": {"cell": {"a": 15.124, "b": 4.344, "c": 9.512, "beta": 123.55}, "sites": [["La", "2a", 0, 0, 0], ["La", "4i", 0.3032, 0, 0.2985], ["Rh", "4i", 0.1003, 0, 0.8141], ["Rh", "4i", 0.3133, 0, 0.6875], ["Zn", "2c", 0, 0, 0.5], ["Zn", "4i", 0.1301, 0, 0.3991], ["Zn", "4i", 0.317, 0, 0.9804], ["Zn", "4i", 0.4921, 0, 0.7255]], "relaxed_in": "r²SCAN", "starting_structure": "a calculated one from the Alexandria database"}, "ground_state": {"method": "r²SCAN", "program": "our DFT code", "energy_above_hull_meV_per_atom": 72, "magnetic_order": "none"}, "notes_on_the_results": {"notes": ["Within 1.5 eV of the Fermi level the density of states, per eV and atom and averaged over about 0.1 eV, is highest (0.76) at the lower end of that range. Within 1.5 eV of the Fermi level it is lowest (0.39) at −1.20 eV.", "The rest of the states lies in shells that aren't named, such as most elements' outer s, or in no orbital, as between the atoms. At the Fermi level it is so large that the named shells are a poor description. Most metals' empty p shells aren't projected on, so their neighbours' counts and shares take in part of that weight."]}, "run_times": {"this_property": ["Our DFT code, r²SCAN single point with density of states (14 atoms, 9×9×9 k-mesh, 17×17×17 k-mesh for the density of states): 3.6 min on 16 vCPUs (AMD EPYC)."]}}